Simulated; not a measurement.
{"formula": "PtSe2", "space_group": "P-3m1", "property": "core-level shift in X-ray photoemission", "of": {"line": "Se 3d", "reference": "2H-NbSe₂, in space group 194"}, "method": {"name": "r²SCAN without spin–orbit coupling, with a core electron lifted to the Fermi level on one atom in a supercell of 54 atoms, and the valence electrons relaxed (ΔSCF). Our own script subtracts the reference crystal's result", "program": "VASP 6.6.1", "known_error": "In our tests on 43 lines of metals it missed the measured shifts by 0.3 eV on average, and Pd's and Pt's in intermetallics were about 0.6 too high."}, "notes": ["A positive shift is a higher binding energy than the reference's. The initial-state part is from the level's depth in the ground state, and the screening part is positive where the hole is screened less well than in the reference. Satellites, vibrations and surfaces are left out.", "The level's depth is from the crystal's own cell, and the screening part from two runs of the supercell with the same settings, with the hole and without. There the hole's atom is a species of its own, and the others may have softer PAW files.", "The reference was calculated at its measured structure."], "values": {"binding_energy_from_the_fermi_level_eV": 54.34, "binding_energy_shift_eV": 1.24, "initial_state_part_eV": 1.41, "screening_part_eV": -0.17, "counted_from": "the Fermi level", "reference_counted_from": "the Fermi level"}, "structure": {"cell": {"a": 3.729, "c": 5.271}, "sites": [["Pt", "1a", 0, 0, 0], ["Se", "2d", "1/3", "2/3", 0.2464]], "relaxed_in": "r²SCAN+rVV10", "starting_structure": "a measured one from the Crystallography Open Database"}, "ground_state": {"method": "r²SCAN+rVV10", "program": "our DFT code", "energy_above_hull_meV_per_atom": 0, "magnetic_order": "none"}, "run_times": {"this_property": ["VASP, r²SCAN ground state with its core levels, 2 runs: 36 s (3 atoms, 3,888 k-points) and 56 s (6 atoms, 784 k-points) on 16 vCPUs (AMD EPYC).", "VASP, r²SCAN ΔSCF core-level binding energy from a ground state and a core-hole run, 2 runs (54 atoms): 4.8 min (25 k-points) and 11 min (3×3×3 k-mesh) on 16 vCPUs (AMD EPYC).", "Together these used 4.7 vCPU-hours.", "Its runs, timed or not, include those on its reference."]}}